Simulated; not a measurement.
{"formula": "Bi10O12(SeO4)3", "space_group": "C2", "property": "refractive index and optical absorption", "method": {"name": "r²SCAN by independent particles, moved to HSE06's gap, without excitons, local fields, phonons or spin–orbit coupling", "program": "dft", "known_error": "In our tests on 54 crystals with direct gaps over 1.2 eV, it missed the refractive index measured below the gap by 3% on average, while Abbe numbers were about a quarter too high, and absorption near the edge was often only half the measured."}, "notes": ["If p, d or f levels of Bi form a band edge, spin–orbit coupling mixes them, which can brighten a weak or forbidden transition, though not one that parity forbids, and can shrink the spread between polarisations.", "The onsets share the error of HSE06's gap. In our tests on 56 compounds of Tl, Pb or Bi, HSE06 without spin–orbit coupling missed the measured gap by 0.5 eV on average, and was usually too wide.", "Coordinates of k are in the reciprocal axes of the conventional cell.", "The remaining notes are on the crystal's structure and ground state.", "With spin–orbit coupling a gap in r²SCAN is usually too narrow, so it needn't be nearer the real one than the gap without."], "caution": "Some of these results are doubtful; see the notes after them.", "values": {"refractive_index_at_long_wavelengths": 2.15, "electronic_permittivity": 4.64, "refractive_index_at_589_nm": 2.22, "refractive_index_at_589_nm_by_polarisation": {"perpendicular to the ab plane": 2.18, "along b": 2.23, "along a": 2.26}, "birefringence_at_long_wavelengths": 0.064, "birefringence_at_589_nm": 0.074, "abbe_number": 24, "onset_of_direct_absorption_at_1_per_μm_eV": 4.2, "onset_above_band_gap_eV": 0.29, "onset_of_direct_absorption_at_10_per_μm_eV": 4.75, "direct_absorption_at_589_nm_per_μm": 0, "efficiency_of_an_ideal_solar_cell_0.5_μm_thick_by_direct_absorption_percent": 0.0}, "structure": {"cell": {"a": 23.791, "b": 5.706, "c": 8.502, "beta": 97}, "sites": [["Bi", "4c", 0.0347, 0, 0.3156], ["Bi", "4c", 0.077, 0.4985, 0.5877], ["Bi", "4c", 0.1463, 0.4959, 0.2398], ["Bi", "4c", 0.1933, 0.9236, 0.5443], ["Bi", "4c", 0.2412, 0.4961, 0.8152], ["Se", "2a", 0, 0.4875, 0], ["Se", "4c", 0.1304, 0.9728, 0.9177], ["O", "2b", 0, 0.2064, 0.5], ["O", "2b", 0, 0.7231, 0.5], ["O", "4c", 0.0201, 0.3278, 0.8553], ["O", "4c", 0.0526, 0.6543, 0.079], ["O", "4c", 0.0798, 0.9031, 0.7759], ["O", "4c", 0.1007, 0.274, 0.3942], ["O", "4c", 0.1077, 0.7578, 0.4154], ["O", "4c", 0.1127, 0.0972, 0.0794], ["O", "4c", 0.1686, 0.7366, 0.9735], ["O", "4c", 0.1739, 0.1518, 0.8371], ["O", "4c", 0.1771, 0.5726, 0.6336], ["O", "4c", 0.2207, 0.7593, 0.3395], ["O", "4c", 0.2235, 0.2758, 0.3129]], "relaxed_in": "r²SCAN", "starting_structure": "a guess, made by putting other elements into another crystal's structure, and relaxing or resizing it with learned potentials"}, "ground_state": {"method": "r²SCAN", "program": "dft", "energy_above_hull_meV_per_atom": 0, "magnetic_order": "none"}, "notes_on_the_results": {"notes": ["Every transition is moved up by 0.78 eV, which makes the least direct gap 3.98 eV, as in HSE06. The band gap in HSE06 is 3.91 eV, and without phonons nothing is absorbed between the two.", "The transition across r²SCAN's least direct gap, at a point near k = (0.67, 0, −0.4), is weak: its Kane energy 2|p|²/m is 0.07 eV, as a mean over polarisations. The first transition at that point whose mean Kane energy is 1 eV or more lies 1.27 eV higher.", "Some polarisation reaches 1 per μm at 4.14 eV, and at 4.34 eV all of them do, a spread of 0.20 eV. The first polarisation lies at 48° from c and the last along b, 90° apart.", "Up to 11 eV, the mean ε₂, smoothed, has a peak of 6.5 at 6.8 eV.", "Spin–orbit coupling, which is left out, narrows the least direct gap by 0.32 eV, and may move the onsets by as much.", "The remaining notes are on the crystal's structure and ground state.", "The ground state's band edges weren't searched for again with spin–orbit coupling, so its gap with that may be too wide.", "Without spin–orbit coupling, a wide gap in r²SCAN of an oxide of Bi is typically within about 10% of the measured edge of absorption."]}, "run_times": {"this_property": ["HSE06 single point with band energies (37 atoms, 15 k-points, bands at 9 k-points): 2.7 min on 16 vCPUs (AMD EPYC).", "r²SCAN single point with independent-particle optics, 2 runs (37 atoms, 36 k-points): 33 s (1 k-point for the optics, 60 empty bands) and 17 min (118 empty bands) on 16 vCPUs (AMD EPYC).", "Together these used 5.4 vCPU-hours."]}}